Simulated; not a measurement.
{"formula": "LuCuS2", "space_group": "Pnma", "property": "large polarons", "method": {"name": "r²SCAN, by Fröhlich's model and Feynman's solution of it, from the band masses, the Born charges and the vibrations at Γ", "program": "dft", "known_error": "In our tests on six simple semiconductors and halides, the electrons' coupling lay within 20% of the value that follows from measurements in five (listed by Devreese, arXiv:cond-mat/0004497) and was half of it in CuCl (whose measured phonon we took from memory), and holes, edges of d or f bands and compounds of Pb, Bi or Po weren't tested."}, "notes": ["Masses are in electron masses, at the polar phonons' energy from each band edge, and α is the Fröhlich coupling. The model leaves out short-range forces, which can trap a carrier whatever its α.", "Here k is in the reciprocal vectors of the cell that is given.", "The remaining notes are on the crystal's structure and ground state.", "r²SCAN puts Cu's and Ag's filled d levels too high, so such a compound's gap is typically 0.6 to 1.1 eV too narrow, and can close."], "structure": {"cell": {"a": 13.126, "b": 3.876, "c": 6.192}, "sites": [["Lu", "4c", 0.1342, 0.25, -0.001], ["Cu", "4c", 0.4539, 0.25, 0.117], ["S", "4c", 0.2937, 0.25, 0.2626], ["S", "4c", 0.4599, 0.25, 0.7407]], "relaxed_in": "r²SCAN", "starting_structure": "a measured one from the Crystallography Open Database"}, "values": {"electron_frohlich_coupling": 1.29, "electron_polaron_binding_meV": 43, "electron_polaron_mass_m_e": 0.9, "hole_frohlich_coupling": 1.32, "hole_polaron_binding_meV": 44, "hole_polaron_mass_m_e": 1.2, "mean_longitudinal_polar_phonon_meV": 33}, "ground_state": {"method": "r²SCAN", "program": "dft", "energy_above_hull_meV_per_atom": 0, "magnetic_order": "none"}, "notes_on_the_results": {"notes": ["ε∞ is 7.19 and ε₀ is 14.4, and 1/ε∞ − 1/ε₀, as a mean over directions, is 0.0694. The longitudinal polar modes that screen most lie between 27 and 45 meV.", "Electrons, at a point near k = (0, 0, 0.3): the conductivity mass is 0.66, and α uses ⟨√m⟩² = 0.81. Summed over the polar modes, α is 1.29, and with a mean phonon of 33 meV the length √(ħ/2mω) is 12.0 Å. The polaron is bound by 42.9 meV, and its mass is 0.90. With the band's anisotropy, the coupling adds to the polaron's mass, to first order, as α = 1.67 would in a round band. By direction and band, the masses run from about 0.29 to 1.8 or more, so one mass stands for them only roughly.", "Holes, at Γ: the conductivity mass is 0.88, and α uses ⟨√m⟩² = 0.84. Summed over the polar modes, α is 1.32, and with a mean phonon of 33 meV the length √(ħ/2mω) is 11.8 Å. The polaron is bound by 43.8 meV, and its mass is 1.2. With the band's anisotropy, the coupling adds to the polaron's mass, to first order, as α = 1.51 would in a round band. By direction and band, the masses run from about 0.33 to 1.4 or more, so one mass stands for them only roughly.", "Each band within 0.12 eV of an edge is calculated out to 0.4 Å⁻¹ from it, and interpolated smoothly between the calculated directions. The conductivity mass is from the carriers' mean squared speed in those bands, by Boltzmann's weights. Their kT is set to two fifths of the phonons' energy, so that a parabolic band's current would be carried at that energy.", "For the coupling and the range of masses, a band is taken as a parabola in each direction, which understates α and the polaron's mass where it flattens further out. Where it doesn't reach the phonons' energy, the parabola is fitted where it comes nearest to that, and is rough. In the coupling, a split-off band counts by its Boltzmann factor at 300 K, or is left out if it's over 0.04 eV away and flat in some direction. A polaron's mass is the conductivity mass times the factor that Feynman's whole solution gives for the ellipsoid that best fits its band."]}, "run_times": {"this_property": ["r²SCAN DFPT Γ-point phonons, permittivity and Born charges with their ground state (16 atoms, 48 k-points, further k-points of its own for the field's response): 3.3 min on 16 vCPUs (Intel Xeon).", "r²SCAN single point with band energies, 2 runs (16 atoms, 30 k-points): 19 s (bands at 56 k-points) and 48 s (bands at 105 k-points) on 16 vCPUs (Intel Xeon).", "r²SCAN single point with band energies, 2 runs (16 atoms, 30 k-points): 19 s (bands at 7 k-points) and 21 s (bands at 9 k-points) on 4 vCPUs (Intel Xeon).", "Together these used 73 vCPU-minutes."]}}